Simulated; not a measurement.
{"series": "Core levels after adsorption of ethyl compounds, EtX, on aminated monoclinic HfO₂(001), with 3.8 bridging NH₂ and 3.8 bridging OH per nm²", "what_changes": "the head group X", "about": "These values are gathered from the members' own records, and the series may have further members that aren't given here. A pair of members is compared in the methods that have both. The methods disagree on it if two put it in opposite orders, each by more than any stated margin, and it's otherwise too close to tell if one is within that margin. Signs are counted likewise. A percentage is null where the mean size is within the margin. Agreement between methods doesn't show that they're right.", "quantities": [{"quantity": "shift of the named atom's line from the free molecule's, in eV", "methods_and_checks": ["Plane-wave PAW DFT in VASP 6.6.1, as the difference of total energies with and without a core hole, corrected on a surface for the hole's periodic images. Each functional takes the same structure, which r²SCAN+rVV10 in our DFT code relaxed, mostly from a learned potential's proposal. Each element's binding energies are tied to one measured line, so the functionals' agreement on their size shows little, and it's their changes between members that test them. The runs have a frozen core, and on our test molecules r²SCAN's 2p shifts of Al, Si, P and S were on average 6 to 7% larger than all-electron PySCF's, by up to 0.6 eV, and some metals' were off by as large a share or more. A small shift whose initial- and final-state parts nearly cancel can be off by a larger one. A member with unlike atoms of an element gives the sort that its note names. Unless the quantity names an element, that atom can be of another element from one member to the next, as the one that binds comes first. Outside metals each face has its own zero, its vacuum level, so a change of binding energy between faces includes that of their potentials, and spectra wouldn't show it as it stands. Members can differ in their site and coverage, and their own records have the known errors."], "members": [{"member": "EtOH", "note": "1s of O in EtOH, bonded to H and C, and to Hf of the surface; counted from free EtOH's O bonded to H and C; its sort is unchecked against measurements", "r²SCAN": -0.83, "HSE06": -0.81, "PBEsol": -0.91}, {"member": "EtSH", "note": "2p3/2 of S in EtSH, bonded to H and C, and to Hf of the surface; counted from free EtSH's S bonded to H and C; its sort is unchecked against measurements", "r²SCAN": -0.59, "HSE06": -0.56, "PBEsol": -0.68}], "agreement": {"margin": 0.1, "all methods": {"on_each_member's_sign": {"agree": 2, "disagree": 0}, "on_each_pair's_order": {"agree": 1, "disagree": 0}}, "HSE06 against r²SCAN": {"on_each_member's_sign": {"agree": 2, "disagree": 0}, "on_each_pair's_order": {"agree": 1, "disagree": 0}, "mean_difference": 0.025, "mean_absolute_difference_as_percent_of_the_mean_size": 3.5, "mean_absolute_difference_in_changes_between_members_as_percent_of_their_mean_size": 4.2}, "PBEsol against r²SCAN": {"on_each_member's_sign": {"agree": 2, "disagree": 0}, "on_each_pair's_order": {"agree": 1, "disagree": 0}, "mean_difference": -0.085, "mean_absolute_difference_as_percent_of_the_mean_size": 12.0, "mean_absolute_difference_in_changes_between_members_as_percent_of_their_mean_size": 4.2}}}, {"quantity": "C 1s binding energy from the clean face's vacuum level, in eV", "methods_and_checks": ["Plane-wave PAW DFT in VASP 6.6.1, as the difference of total energies with and without a core hole, corrected on a surface for the hole's periodic images. Each functional takes the same structure, which r²SCAN+rVV10 in our DFT code relaxed, mostly from a learned potential's proposal. Each element's binding energies are tied to one measured line, so the functionals' agreement on their size shows little, and it's their changes between members that test them. The runs have a frozen core, and on our test molecules r²SCAN's 2p shifts of Al, Si, P and S were on average 6 to 7% larger than all-electron PySCF's, by up to 0.6 eV, and some metals' were off by as large a share or more. A small shift whose initial- and final-state parts nearly cancel can be off by a larger one. A member with unlike atoms of an element gives the sort that its note names. Unless the quantity names an element, that atom can be of another element from one member to the next, as the one that binds comes first. Outside metals each face has its own zero, its vacuum level, so a change of binding energy between faces includes that of their potentials, and spectra wouldn't show it as it stands. Members can differ in their site and coverage, and their own records have the known errors."], "members": [{"member": "EtOH", "note": "1s of C in EtOH, bonded to 2 H, O and C; its sort is unchecked against measurements", "r²SCAN": 291.78, "HSE06": 291.85, "PBEsol": 291.69}, {"member": "EtSH", "note": "1s of C in EtSH, bonded to 2 H, C and S; its sort is unchecked against measurements", "r²SCAN": 290.67, "HSE06": 290.74, "PBEsol": 290.62}], "agreement": {"margin": 0.1, "all methods": {"on_each_member's_sign": {"agree": 2, "disagree": 0}, "on_each_pair's_order": {"agree": 1, "disagree": 0}}, "HSE06 against r²SCAN": {"on_each_member's_sign": {"agree": 2, "disagree": 0}, "on_each_pair's_order": {"agree": 1, "disagree": 0}, "mean_difference": 0.07, "mean_absolute_difference_as_percent_of_the_mean_size": 0.0, "mean_absolute_difference_in_changes_between_members_as_percent_of_their_mean_size": 0.0}, "PBEsol against r²SCAN": {"on_each_member's_sign": {"agree": 2, "disagree": 0}, "on_each_pair's_order": {"agree": 1, "disagree": 0}, "mean_difference": -0.07, "mean_absolute_difference_as_percent_of_the_mean_size": 0.0, "mean_absolute_difference_in_changes_between_members_as_percent_of_their_mean_size": 3.6}}}, {"quantity": "shift from the substrate's own line, of a surface atom that the species has changed, in eV", "methods_and_checks": ["Plane-wave PAW DFT in VASP 6.6.1, as the difference of total energies with and without a core hole, corrected on a surface for the hole's periodic images. Each functional takes the same structure, which r²SCAN+rVV10 in our DFT code relaxed, mostly from a learned potential's proposal. Each element's binding energies are tied to one measured line, so the functionals' agreement on their size shows little, and it's their changes between members that test them. The runs have a frozen core, and on our test molecules r²SCAN's 2p shifts of Al, Si, P and S were on average 6 to 7% larger than all-electron PySCF's, by up to 0.6 eV, and some metals' were off by as large a share or more. A small shift whose initial- and final-state parts nearly cancel can be off by a larger one. A member with unlike atoms of an element gives the sort that its note names. Unless the quantity names an element, that atom can be of another element from one member to the next, as the one that binds comes first. Outside metals each face has its own zero, its vacuum level, so a change of binding energy between faces includes that of their potentials, and spectra wouldn't show it as it stands. Members can differ in their site and coverage, and their own records have the known errors."], "members": [{"member": "EtOH", "note": "4f7/2 of surface Hf bonded to 5 O and N, and to O of the species; its sort is unchecked against measurements", "r²SCAN": -0.15, "HSE06": -0.15, "PBEsol": -0.15}, {"member": "EtSH", "note": "4f7/2 of surface Hf bonded to 5 O and N, and to S of the species; its sort is unchecked against measurements", "r²SCAN": -0.2, "HSE06": -0.2, "PBEsol": -0.19}], "agreement": {"margin": 0.1, "all methods": {"on_each_member's_sign": {"agree": 2, "disagree": 0}, "on_each_pair's_order": {"agree": 0, "disagree": 0, "too_close_to_tell": 1}}, "HSE06 against r²SCAN": {"on_each_member's_sign": {"agree": 2, "disagree": 0}, "on_each_pair's_order": {"agree": 0, "disagree": 0, "too_close_to_tell": 1}, "mean_difference": 0.0, "mean_absolute_difference_as_percent_of_the_mean_size": 0.0, "mean_absolute_difference_in_changes_between_members_as_percent_of_their_mean_size": null}, "PBEsol against r²SCAN": {"on_each_member's_sign": {"agree": 2, "disagree": 0}, "on_each_pair's_order": {"agree": 0, "disagree": 0, "too_close_to_tell": 1}, "mean_difference": 0.005, "mean_absolute_difference_as_percent_of_the_mean_size": 2.9, "mean_absolute_difference_in_changes_between_members_as_percent_of_their_mean_size": null}}}]}